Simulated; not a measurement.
{"formula": "FeAl3Si2", "space_group": "Pbcn", "property": "plasma frequency and Fermi velocity", "method": {"name": "r²SCAN", "program": "The DFT code and BoltzTraP2 26.3.1", "known_error": "In our tests on 28 metals, its plasma frequencies missed the measured ones by 13% in the median and were mostly too high, most of all in the magnets Fe and FeSn, at 1.7 and 2.6 times the measured."}, "notes": ["BoltzTraP2 interpolated the bands from 1855 irreducible k-points. The sums over the Fermi surface are at 300 K, without spin–orbit coupling. The plasma frequency is Drude's, unscreened. All electrons are taken to have one mean free path λ, which isn't calculated. Correlations that make electrons heavier are left out.", "The remaining notes are on the crystal's structure and ground state.", "r²SCAN puts the magnetic metals Cr, Fe and Co too low in energy beside many of their compounds, so one that has been made can seem unstable, most of all where that element is among its competing phases."], "structure": {"cell": {"a": 6.021, "b": 6.025, "c": 9.408}, "sites": [["Fe", "4c", 0, 0.0118, 0.25], ["Al", "4a", 0, 0, 0], ["Al", "8d", 0.1397, 0.3675, 0.1366], ["Si", "8d", 0.1637, 0.3274, 0.8451]], "relaxed_in": "r²SCAN", "starting_structure": "a calculated one from the Materials Project"}, "values": {"plasma_frequency_eV": 2.73, "rms_fermi_velocity_1e5_m_per_s": 3.68, "resistivity_times_mean_free_path_1e-16_ohm_m2": 26.4, "lowest_plasma_frequency_eV": 2.11, "highest_plasma_frequency_eV": 3.61, "resistivity_times_mean_free_path_along_best_axis_1e-16_ohm_m2": 16.7, "resistivity_times_mean_free_path_along_worst_axis_1e-16_ohm_m2": 38.4}, "ground_state": {"method": "r²SCAN", "program": "dft", "energy_above_hull_meV_per_atom": 16, "magnetic_order": "none"}, "notes_on_the_results": {"notes": ["The plasma frequency is 3.61 eV along c, 2.21 along a and 2.11 along b, with a root mean square of 2.73.", "The resistivity times λ is 16.7 × 10⁻¹⁶ Ω m² along c, 36.3 along a and 38.4 along b, with a harmonic mean of 26.4."]}, "run_times": {"this_property": ["r²SCAN single point with band energies, 10 runs (24 atoms, 150 k-points): from 12 s (bands at 50 k-points) to 92 s (bands at 927 k-points) on 16 vCPUs, summing to 8.2 min.", "BoltzTraP2, band interpolation and Boltzmann transport, 5 runs (24 atoms, 4 bands): from 3 s (50 irreducible k-points) to 20 s (1,855 irreducible k-points) on 4 vCPUs (AMD EPYC), summing to 34 s.", "Together these used 2.2 vCPU-hours."]}}